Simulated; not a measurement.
{"formula": "YIrSn", "space_group": "P-62m", "property": "Mössbauer parameters", "of": {"nucleus": "119Sn"}, "method": {"name": "r²SCAN", "program": "dft", "known_error": "In our tests its isomer shifts missed 27 measured ones by 0.12 mm/s on average, and its splittings were typically a quarter off, and too large for tin(II)."}, "notes": ["The parameters are for atoms at rest. Velocities are for the γ ray of 23.87 keV. The splitting has the sign of eQVzz, for the excited level's tabulated quadrupole moment Q of −132 mb (Stone, IAEA, INDC(NDS)-0833, 2021).", "The isomer shift is against CaSnO₃ or SnO₂, from the density at the nucleus by a straight line that is fitted to the measured shifts of 27 sites. How well it ranks similar crystals hasn't been tested.", "Spin–orbit coupling is left out, which can move the gradients at and beside Ir and Sn. In our tests it moved some heavy elements' by next to nothing, and Bi's in Bi₂Se₃ by over half."], "values": {"sites": {"Sn": {"isomer_shift_mm_per_s": 1.62, "quadrupole_splitting_mm_per_s": 0.3, "Vzz_1e21_V_per_m2": -3.4, "asymmetry": 0.7, "Vzz_axis": "at right angles to c"}}}, "structure": {"cell": {"a": 7.484, "c": 3.91}, "sites": [["Y", "3f", 0.4058, 0, 0], ["Ir", "1a", 0, 0, 0], ["Ir", "2d", "1/3", "2/3", 0.5], ["Sn", "3g", 0.74, 0, 0.5]], "relaxed_in": "r²SCAN", "starting_structure": "a calculated one from the Open Quantum Materials Database"}, "ground_state": {"method": "r²SCAN", "program": "dft", "energy_above_hull_meV_per_atom": 0, "magnetic_order": "none"}, "notes_on_the_results": {"notes": ["At Sn, a coarser mesh of k-points changes the quadrupole splitting by 0.03 mm/s.", "By Löwdin's projections, Sn's valence shell holds 1.34 s and 2.90 p electrons, of which the p orbital along the axis of Vzz holds 1.00 electrons, and the two across it 0.95 each on average. These counts move charge from anions to cations, so they compare only between sites with like neighbours, and to about 0.03 electron. In our tests an imbalance of under 0.2 electron followed the gradient poorly. In a few test crystals an s electron was worth about +3.6 mm/s of shift, and a p electron −0.4."]}, "run_times": {"this_property": ["r²SCAN single point with electric field gradients (9 atoms, 2,541 k-points): 24 s on 16 vCPUs (AMD EPYC).", "r²SCAN single point with electric field gradients (9 atoms, 1,296 k-points): 41 s on 4 vCPUs (AMD EPYC).", "r²SCAN single point (9 atoms, 637 k-points): 30 s on 4 vCPUs (AMD EPYC).", "Together these used 11 vCPU-minutes."]}}